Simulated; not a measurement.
{"formula": "HgPt2Se3", "space_group": "P-3m1", "property": "Bader charges", "method": {"name": "r²SCAN, with Bader's analysis of the density", "program": "our DFT code", "known_error": "In our tests on over 100 crystals, our DFT code's and VASP's mean charges of an element differed by 0.01 e in the median, and by about 0.3 e at most, in perchlorates, where our DFT code's match a calculation with all the electrons."}, "notes": ["Sites are numbered by element in the order of the structure's list, and are given only where an element's atoms differ by 0.05 e or more.", "A Bader charge is not an oxidation state: in a salt it's usually smaller, and in an alloy it also counts how the atoms share the space.", "Our own script averages the atoms' charges, and gives any maximum of the density on a bond between two like atoms of a non-metal or metalloid to those atoms.", "Electrons between the atoms, as in an electride, count as an atom's unless the density has a maximum there.", "The values leave out spin–orbit coupling."], "values": {"mean_charges_e": {"Hg": 0.31, "Pt": 0.05, "Se": -0.13}, "charges_of_unlike_sites_e": {"Pt1": 0.14, "Pt2": 0.02}, "mean_basin_volumes_Å3": {"Hg": 23.6, "Pt": 19.0, "Se": 22.5}}, "structure": {"cell": {"a": 7.433, "c": 5.399}, "sites": [["Hg", "2d", "1/3", "2/3", 0.3475], ["Pt", "1a", 0, 0, 0], ["Pt", "3e", 0.5, 0, 0], ["Se", "6i", 0.1723, 0.8277, 0.7639]], "relaxed_in": "r²SCAN", "starting_structure": "a calculated one from the Materials Project"}, "ground_state": {"method": "r²SCAN", "program": "our DFT code", "energy_above_hull_meV_per_atom": 0, "magnetic_order": "none"}, "run_times": {"this_property": ["Our DFT code, r²SCAN single point with Bader charges (12 atoms, 432 k-points): 35 s on 4 vCPUs (AMD EPYC)."]}}